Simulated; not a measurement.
{"formula": "SrCuCrS3", "space_group": "Cmcm", "property": "refractive index and optical absorption", "method": {"name": "r²SCAN by independent particles, moved to HSE06's gap, without excitons, local fields, phonons or spin–orbit coupling", "program": "dft", "known_error": "We have no test on magnets, and in our tests on 54 other crystals with direct gaps over 1.2 eV, it missed the refractive index measured below the gap by 3% on average."}, "notes": ["In a magnet one shift for all transitions is crude, and those within an ion's own shell, which colour many such crystals, are missing.", "HSE06 can open a false gap in a magnetic chalcogenide, pnictide or intermetallic compound of V, Cr, Fe, Co or Ni that is really a metal, or make a real gap far too wide: in one of our tests three times the measured one.", "The onsets share the error of HSE06's gap. In our tests on 44 magnetic insulators of 3d metals, HSE06 missed the measured gap, mostly an edge of absorption, by 0.7 eV on average, and was usually too wide.", "The remaining notes are on the crystal's structure and ground state.", "r²SCAN can choose the wrong magnetic order, or give one to a crystal that really has none."], "caution": "The crystal's structure or ground state is in some doubt; see the notes after the results.", "structure": {"cell": {"a": 3.764, "b": 12.64, "c": 9.422}, "sites": [["Sr", "4c", 0, 0.25, 0.25], ["Cu", "4c", 0, 0.5322, 0.25], ["Cr", "4a", 0, 0, 0], ["S", "4c", 0, 0.9309, 0.25], ["S", "8f", 0, 0.3733, 0.5459]], "relaxed_in": "r²SCAN", "starting_structure": "a calculated one from the Open Quantum Materials Database"}, "values": {"refractive_index_at_long_wavelengths": 2.91, "electronic_permittivity": 8.49, "refractive_index_at_589_nm": 2.99, "refractive_index_at_589_nm_by_polarisation": {"along a": 3.18, "along b": 2.67, "along c": 3.12}, "birefringence_at_long_wavelengths": 0.39, "birefringence_at_589_nm": 0.511, "abbe_number": null, "onset_of_direct_absorption_at_1_per_μm_eV": 1.3, "onset_above_band_gap_eV": 0.41, "onset_of_direct_absorption_at_10_per_μm_eV": 1.54, "direct_absorption_at_589_nm_per_μm": 13, "efficiency_of_an_ideal_solar_cell_0.5_μm_thick_by_direct_absorption_percent": 19.3}, "ground_state": {"method": "r²SCAN", "program": "dft", "energy_above_hull_meV_per_atom": 48, "magnetic_order": "ferromagnetic"}, "notes_on_the_results": {"notes": ["Every transition is moved up by 0.58 eV, which makes the least direct gap 1.24 eV, as in HSE06. The band gap in HSE06 is 0.88 eV, and without phonons nothing is absorbed between the two.", "The transition across r²SCAN's least direct gap, at Γ, is weak: its Kane energy 2|p|²/m is 0.25 eV, as a mean over polarisations (0.74 along a, 0.00 along b and 0.00 along c). The first transition at that point whose mean Kane energy is 1 eV or more lies 1.59 eV higher.", "Some polarisation reaches 1 per μm at 1.25 eV, and at 1.59 eV all of them do, a spread of 0.34 eV. By axis, it is first reached at 1.25 eV along a, 1.59 eV along b and 1.44 eV along c.", "Up to 8 eV, the mean ε₂, smoothed by 0.1 eV, has peaks of 4.7 at 1.6 eV, 4.4 at 2.1 eV, 7.0 at 3.6 eV and 7.9 at 6.1 eV.", "Light of 589 nm lies above the direct gap, so the index there is the real part of a complex one, which we haven't tested and which can change fast with the wavelength. The mean index doesn't rise from 656 nm to 486, where it is 3.22 and 2.92, so it has no Abbe number.", "Sunlight (AM1.5G) offers 52.1 mA/cm² above the band gap of 0.88 eV, of which a film 500 nm thick on a mirror, with no reflection at its front, absorbs 35.7 by direct transitions. With only the radiative loss of a perfect absorber with that gap, a film's efficiency would be 19.3%. With so indirect a gap a real film also absorbs with a phonon's help, as silicon does, and could be far more efficient.", "The remaining notes are on the crystal's structure and ground state.", "Without a U, the gap in r²SCAN of a compound with moments on an open d shell can be several times too narrow."]}, "run_times": {"this_property": ["HSE06 single point with band energies, 2 runs (12 atoms, 48 k-points, bands at 2 k-points, spin-polarised): 38 to 46 s each on 16 vCPUs (AMD EPYC).", "PBEsol+U single point, 6 runs (12 atoms, 12 k-points, spin-polarised): 8 to 11 s each on 4 vCPUs (AMD EPYC), summing to 58 s.", "PBEsol+U search for the lowest filling of the orbitals (12 atoms, 12 k-points, spin-polarised, light settings): 8 s on 4 vCPUs (AMD EPYC).", "r²SCAN single point with independent-particle optics (12 atoms, 160 k-points, 40-point k-mesh for the optics, 129 bands, k·p interpolation between the k-points, spin-polarised): 2.8 min on 4 vCPUs (AMD EPYC).", "r²SCAN single point with independent-particle optics (12 atoms, 160 k-points, 1 k-point for the optics, 37 empty bands, spin-polarised): 91 s on 4 vCPUs (AMD EPYC).", "Together these used 44 vCPU-minutes."]}}